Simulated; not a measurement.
{"formula": "ThFeAsN", "space_group": "P4/nmm", "property": "phonon spectrum", "method": {"name": "harmonic phonons by finite displacements in r²SCAN", "program": "The DFT code for the forces and phonopy 4.13 for the dynamical matrices, with our own scripts for the force constants, their interpolation and the sums", "known_error": "In our tests of r²SCAN on magnetic insulators, mostly with a U, the highest optical frequency at Γ, without any longitudinal shift, was typically 1% from the measured one and at worst 35% (17 crystals), and the entropy, which lacks the spins' part, up to 22% too low (4). Those tests had phonopy's usual interpolation, and not this one, which hasn't been tested against measurement. It's least sure for the softest sound waves, which it can make too stiff or too soft, and so for the displacements, above all in layers, chains or molecules."}, "notes": ["The force constants are from frozen waves at 6 distinct wavevectors, on a superlattice that is at least 8 Å across.", "Its magnetic state has less symmetry than its space group, as has any distortion that comes with it, which can split modes, and where it makes two kinds of one named point, the softer is listed.", "The LO–TO splitting is from Born charges and ε∞ found by perturbation theory with PBEsol+U, on the crystal as relaxed in PBEsol+U, with a U of 3.5 eV on Fe, so the longitudinal modes and the highest frequency are less sure than the rest.", "The optical frequencies at Γ are without the shift of the longitudinal modes.", "On a superlattice under 10 Å across the displacements may be off by 5% or more, since it has few of the long waves on which they rest.", "The sums over the modes are given whether or not the crystal survives to each temperature, and leave out anharmonicity, thermal expansion and the spins' part.", "An instability between the calculated wavevectors could be missed, as could a weak one to a uniform strain.", "The Debye temperature is that of a Debye spectrum with the same mean frequency, and can lie far from the usual one, which rests on the sound waves.", "The vibrations are calculated without spin–orbit coupling, which can shift them with such heavy atoms.", "The remaining notes are on the crystal's structure and ground state.", "In square sheets of Fe in tetrahedra, r²SCAN gives moments that are too large, and often a gap. Real crystals with such sheets are mostly metals, with smaller moments or, as in FeSe and LiFeAs, no magnetic order.", "r²SCAN can choose the wrong magnetic order, or give one to a crystal that really has none."], "caution": "The crystal's structure or ground state is in some doubt; see the notes after the results.", "values": {"has_imaginary_modes": false, "highest_frequency_cm-1": 669, "optical_frequencies_at_gamma_cm-1": [57, 58, 59, 86, 115, 118, 128, 167, 190, 197, 212, 232, 246, 248, 265, 367, 381, 382, 533, 541, 562], "highest_longitudinal_frequency_at_gamma_cm-1": 609, "frequencies_at_zone_boundary_cm-1": {"Z": [27, 31, 48, 49, 52, 61, 78, 115, 119, 128, 180, 182, 197, 212, 231, 246, 251, 265, 367, 381, 382, 541, 562, 617], "X": [80, 80, 85, 85, 97, 97, 98, 98, 149, 149, 170, 170, 213, 213, 232, 232, 250, 250, 398, 398, 473, 473, 594, 594], "R": [81, 81, 83, 83, 96, 96, 98, 98, 150, 150, 171, 171, 214, 214, 232, 232, 250, 250, 398, 398, 473, 473, 594, 594], "M": [84, 96, 105, 107, 112, 123, 126, 128, 150, 174, 189, 190, 192, 201, 223, 238, 239, 264, 342, 345, 370, 370, 659, 669], "A": [86, 97, 105, 106, 112, 122, 128, 129, 150, 173, 190, 190, 190, 201, 223, 238, 239, 264, 343, 346, 369, 371, 659, 669]}, "dispersion_cm-1": {"(ζ, 0, 0)": {"ζ = 0": [0, 0, 0, 57, 58, 68, 86, 115, 118, 128, 167, 189, 197, 212, 232, 247, 247, 265, 367, 381, 426, 533, 541, 562], "ζ = 1/8*": [22, 33, 49, 63, 65, 76, 84, 116, 128, 130, 167, 183, 194, 217, 231, 246, 248, 263, 366, 389, 458, 504, 542, 569], "ζ = 1/4*": [46, 59, 74, 78, 84, 85, 88, 112, 133, 149, 166, 171, 192, 223, 230, 242, 249, 257, 370, 411, 459, 516, 529, 585], "ζ = 3/8*": [67, 76, 81, 86, 91, 92, 99, 107, 140, 160, 165, 169, 200, 225, 228, 237, 249, 252, 381, 422, 440, 504, 566, 598], "ζ = 1/2": [80, 80, 85, 85, 97, 97, 98, 98, 149, 149, 170, 170, 213, 213, 232, 232, 250, 250, 398, 398, 473, 473, 594, 594]}, "(ζ, ζ, 0)": {"ζ = 0": [0, 0, 0, 57, 57, 68, 86, 115, 118, 128, 167, 189, 197, 212, 232, 247, 248, 265, 367, 381, 427, 533, 541, 562], "ζ = 1/8*": [30, 43, 65, 68, 69, 81, 88, 123, 129, 133, 167, 181, 188, 220, 233, 244, 251, 258, 348, 408, 481, 487, 524, 587], "ζ = 1/4*": [61, 73, 77, 84, 85, 106, 119, 132, 142, 156, 170, 175, 177, 229, 235, 238, 239, 256, 336, 420, 422, 473, 572, 627], "ζ = 3/8*": [79, 90, 94, 95, 103, 120, 129, 131, 160, 160, 180, 182, 185, 216, 227, 236, 238, 261, 333, 370, 398, 405, 637, 658], "ζ = 1/2": [84, 96, 105, 107, 112, 123, 126, 128, 150, 174, 189, 190, 192, 201, 223, 238, 239, 264, 342, 345, 370, 370, 659, 669]}, "(0, 0, ζ)": {"ζ = 0": [0, 0, 0, 57, 57, 59, 99, 115, 118, 128, 167, 189, 197, 212, 232, 246, 250, 265, 367, 381, 382, 541, 562, 609], "ζ = 1/8*": [9, 10, 16, 56, 56, 60, 97, 115, 118, 128, 169, 189, 197, 212, 231, 246, 250, 265, 367, 381, 382, 541, 562, 610], "ζ = 1/4*": [18, 20, 32, 53, 54, 60, 91, 115, 119, 128, 172, 187, 197, 212, 231, 247, 251, 265, 367, 381, 382, 541, 562, 613], "ζ = 3/8*": [24, 28, 46, 50, 50, 61, 83, 115, 119, 128, 177, 185, 197, 212, 231, 247, 251, 265, 367, 381, 382, 541, 562, 616], "ζ = 1/2": [27, 31, 48, 49, 52, 61, 78, 115, 119, 128, 180, 182, 197, 212, 231, 246, 251, 265, 367, 381, 382, 541, 562, 617]}}, "density_of_states": {"bin_width_cm-1": 40, "percent_of_modes": [1, 9, 19, 11, 13, 13, 8, 0, 3, 4, 5, 3, 2, 2, 3, 3, 1]}, "mean_frequency_cm-1": 233, "mean_frequency_by_element_cm-1": {"Th": 123, "Fe": 181, "As": 159, "N": 471}, "debye_temperature_of_the_mean_frequency_K": 448, "widest_gap_cm-1": 68, "branch_groups": [{"branches": 18, "range_cm-1": [0, 265], "kinetic_energy_percent": {"As": 33, "Fe": 33, "Th": 33}}, {"branches": 6, "range_cm-1": [333, 669], "kinetic_energy_percent": {"N": 98}}], "zero_point_energy_meV_per_atom": 43.4, "vibrational_free_energy_meV_per_atom": {"50 K": 43, "100 K": 40, "200 K": 23, "298 K": -2, "600 K": -122, "1000 K": -339}, "vibrational_entropy_J_per_K_mol_atoms": {"50 K": 3.1, "100 K": 9.7, "200 K": 21.1, "298 K": 29.3, "600 K": 45.5, "1000 K": 57.9}, "isochoric_heat_capacity_J_per_K_mol_atoms": {"50 K": 6.2, "100 K": 13.1, "200 K": 19.3, "298 K": 21.8, "600 K": 24.0, "1000 K": 24.6}, "isochoric_specific_heat_at_298_K_J_per_g_K": 0.232, "mean_on_site_force_constant_N_per_m": {"Th": 256, "Fe": 123, "As": 130, "N": 193}, "rms_displacement_along_one_axis_at_298_K_Å": {"Th": 0.064, "Fe": 0.091, "As": 0.086, "N": 0.074}, "rms_displacement_along_one_axis_at_0_K_Å": {"Th": 0.027, "Fe": 0.046, "As": 0.042, "N": 0.053}, "rms_displacement_by_axis_at_298_K_Å": {"Th": {"c": 0.07, "perpendicular to c": 0.061}, "Fe": {"c": 0.092, "perpendicular to c": 0.09}, "As": {"c": 0.088, "perpendicular to c": 0.086}, "N": {"c": 0.087, "perpendicular to c": 0.067}}}, "structure": {"origin_choice": 2, "cell": {"a": 4.059, "c": 8.803}, "sites": [["Th", "2c", 0.25, 0.25, 0.3683], ["Fe", "2a", 0.75, 0.25, 0], ["As", "2c", 0.25, 0.25, 0.8445], ["N", "2b", 0.75, 0.25, 0.5]], "relaxed_in": "r²SCAN", "starting_structure": "a calculated one from the Open Quantum Materials Database"}, "ground_state": {"method": "r²SCAN", "program": "dft", "energy_above_hull_meV_per_atom": 0, "magnetic_order": "antiferromagnetic"}, "notes_on_the_results": {"notes": ["For the interpolation, each force constant, apart from the dipoles' part, which is summed by Ewald's method, is shared among its pair's periodic images, with weights that fall as the seventh power of their distance, and the shares are then adjusted to meet Born and Huang's conditions of rotational invariance and zero stress. That leaves the modes at the superlattice's own wavevectors as they were calculated.", "The zone's boundary is listed only where a wave doubles the cell. The softest mode there has 81% of its kinetic energy on Th, and moves the atoms mostly perpendicular to c.", "The forces are those of its calculated antiferromagnetic order at 0 K.", "The dispersion's lines are in the reciprocal axes of the conventional cell, and run from Γ up to the wave that doubles the primitive cell. A point with * is interpolated, which is least sure for the lowest branches, and can make a real mode imaginary, or an imaginary one real. At ζ = 0 the longitudinal modes have their shift for that direction. On a superlattice under 10 Å across, a low mode with * can be off by half or more, as one was in our test of HfVGe. The moments make some equivalent directions unlike. Each line is only one of those, and its indices don't say which.", "The remaining notes are on the crystal's structure and ground state.", "In its magnetic order, a distortion strains the crystal by up to 0.8%, which is averaged out in the structure that is given."]}, "run_times": {"this_property": ["r²SCAN single point, 35 runs (spin-polarised): from 22 s (16 atoms, 192 k-points) to 3.0 min (32 atoms, 96 k-points) on 16 vCPUs (AMD EPYC), summing to 64 min.", "PBEsol+U single point, 5 runs (16 atoms, spin-polarised): from 11 s (24 k-points, light settings) to 34 s (147 k-points) on 4 vCPUs (AMD EPYC), summing to 89 s.", "PBEsol+U single point (16 atoms, 192 k-points, spin-polarised): 21 s on 16 vCPUs (AMD EPYC).", "PBEsol+U search for the lowest filling of the orbitals, 2 runs (16 atoms, 9 k-points, spin-polarised, light settings): 6 to 27 s each on 4 vCPUs (AMD EPYC).", "PBEsol+U relaxation (16 atoms, 64 k-points, spin-polarised, 6 steps): 13 s on 16 vCPUs (AMD EPYC).", "PBEsol+U single point with band energies, 3 runs (16 atoms, 147 k-points, spin-polarised): from 17 s (bands at 15 k-points) to 32 s (bands at 94 k-points) on 16 vCPUs (AMD EPYC), summing to 67 s.", "PBEsol+U DFPT permittivity and Born charges with their ground state (16 atoms, 147 k-points, further k-points of its own for the field's response, spin-polarised): 12 min on 16 vCPUs (AMD EPYC).", "phonopy, phonon spectrum and thermal properties from given force constants (8 atoms): 2 s on 4 vCPUs (AMD EPYC).", "phonopy, phonon spectrum and thermal properties from given force constants (8 atoms): 14 s on 1 vCPU (Intel Xeon).", "phonopy, phonon density of states from given force constants (8 atoms): 4 s on 1 vCPU (Intel Xeon).", "phonopy, phonon dispersion from given force constants (8 atoms): 1 s on 1 vCPU (Intel Xeon).", "Together these used 21 vCPU-hours."]}}